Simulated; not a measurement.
{"formula": "SrAg3Si", "space_group": "P4/nmm", "property": "electric field gradients and quadrupole couplings", "method": {"name": "r²SCAN", "program": "dft", "known_error": "In our tests on 74 crystals, 83 quadrupole couplings of various elements lay typically 10% from the measured ones, and within 25% four times in five, though small ones can be far off."}, "notes": ["The gradients are for atoms at rest. Vzz is the tensor's principal value of largest size. A coupling is the size of eQVzz/h, for the isotope's tabulated quadrupole moment Q (Stone, IAEA, INDC(NDS)-0833, 2021). A site's number counts its element's sites in the structure's order."], "caution": "Some of these results are doubtful; see the notes after them.", "values": {"sites": {"Sr": {"Vzz_1e21_V_per_m2": 0.77, "asymmetry": 0.0, "Vzz_axis": "along c", "isotope": "87Sr", "quadrupole_coupling_size_MHz": 5.65, "highest_NQR_line_MHz": 0.942}, "Ag1": {"Vzz_1e21_V_per_m2": -10.3, "asymmetry": 0.0}, "Ag2": {"Vzz_1e21_V_per_m2": -10.8, "asymmetry": 0.24}, "Si": {"Vzz_1e21_V_per_m2": 1.62, "asymmetry": 0.0}}}, "structure": {"origin_choice": 2, "cell": {"a": 6.236, "c": 5.583}, "sites": [["Sr", "2a", 0.75, 0.25, 0], ["Ag", "2c", 0.25, 0.25, 0.1846], ["Ag", "4e", 0, 0, 0.5], ["Si", "2c", 0.25, 0.25, 0.7346]], "relaxed_in": "r²SCAN", "starting_structure": "a guess, made by putting other elements into a structure that a learned potential had relaxed, and scaling its cell"}, "ground_state": {"method": "r²SCAN", "program": "dft", "energy_above_hull_meV_per_atom": 53, "magnetic_order": "none"}, "notes_on_the_results": {"notes": ["At Ag1, Ag2 and Si, a coarser mesh of k-points may change the gradient by up to a quarter, or by 0.04 × 10²¹ V/m² where it is small."]}, "run_times": {"this_property": ["r²SCAN single point with electric field gradients (10 atoms, 1,800 k-points): 17 s on 16 vCPUs (AMD EPYC).", "r²SCAN single point with electric field gradients (10 atoms, 800 k-points): 30 s on 4 vCPUs (AMD EPYC).", "Together these used 6.5 vCPU-minutes."]}}